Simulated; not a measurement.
{"formula": "VPtSi", "space_group": "P6_3/mmc", "property": "altermagnetism and spin splitting", "method": {"name": "r²SCAN", "program": "dft", "known_error": "Its classing of a given order agreed with a second analysis for all 137 antiferromagnets in our tests, and r²SCAN overstated the largest splitting by 40% in the one metal that we set against photoemission (Yang et al., arXiv:2405.12575)."}, "notes": ["The remaining notes are on the crystal's structure and ground state.", "r²SCAN can give a metal moments that are too large, or that the real one lacks, and can choose the wrong order.", "r²SCAN's large moments on V made several metals' volumes over 5% too large in our tests."], "caution": "The crystal's structure or ground state is in some doubt; see the notes after the results.", "values": {"is_altermagnet": true, "largest_spin_moment_within_a_sphere_μB": 1.99, "wave_type": "g", "mean_splitting_in_the_top_1_eV_of_filled_states_eV": 0.074, "mean_splitting_in_the_bottom_1_eV_of_empty_states_eV": 0.12, "largest_splitting_in_those_filled_states_eV": 1.039, "largest_spin_polarisation_of_a_current_percent": 0, "is_clearly_below_other_sorts_of_order": null, "best_other_order_less_best_altermagnet_meV_per_magnetic_atom": 45}, "structure": {"cell": {"a": 4.243, "c": 5.421}, "sites": [["V", "2a", 0, 0, 0], ["Pt", "2c", "1/3", "2/3", 0.25], ["Si", "2d", "1/3", "2/3", 0.75]], "relaxed_in": "r²SCAN", "starting_structure": "a calculated one from the Alexandria database"}, "ground_state": {"method": "r²SCAN", "program": "dft", "energy_above_hull_meV_per_atom": 92, "magnetic_order": "antiferromagnetic"}, "notes_on_the_results": {"notes": ["In the calculated order, spins are opposed in all of the V–V pairs at 2.71 Å. The real crystal's pattern can be another.", "It is an altermagnet, of g-wave type. No translation or inversion takes one spin's atoms to the other's, but a sixfold screw rotation does. So the two spins' bands are split, with a sign that changes across four surfaces through Γ. Of the orders that were searched, the best that isn't an altermagnet lies 45 meV per V higher. That compares the best order of each sort on the structure and k-points of the search's rougher runs, and so leaves out what each gains by relaxing. An order that alternates from cell to cell is no altermagnet. For each of the 3 distinct ways to double the cell, the one that is most like this order was also run, with no atom moved from this order's own relaxed structure. The lowest of those, which alternates across the (100) planes, lies 46 meV per V higher. The energy that is given for the best other order counts the lowest of the doubled cells too.", "The splittings leave out spin–orbit coupling, and are between each band and the same band of the other spin at its k-point. A mean splitting is over a mesh of 1,009 k-points that is skewed to keep off the planes where symmetry allows no splitting. The largest splitting found in the top 1 eV of the filled states is 1.04 eV, between −0.23 and +0.81 eV from the Fermi level, at a point near k = (0.19, 0, 0.17). Bands are paired in order of energy, which understates a splitting where they cross. By its symmetry, a current is unpolarised in every direction. Here k is in the reciprocal axes of the conventional cell.", "The remaining notes are on the crystal's structure and ground state.", "The crystal lies 92 meV per atom above another structure of this formula, one built by analogy with a form of TaPtSi, in space group Pnma."]}, "run_times": {"this_property": ["r²SCAN single point with band energies (6 atoms, 1,296 k-points, bands at 504 k-points, spin-polarised): 19 s on 16 vCPUs (Intel Xeon).", "r²SCAN single point, 2 runs (spin-polarised): 15 s (6 atoms, 800 k-points) and 52 s (12 atoms, 400 k-points) on 4 vCPUs (Intel Xeon).", "r²SCAN single point, 2 runs (12 atoms, 400 k-points, spin-polarised): 15 to 22 s each on 16 vCPUs (Intel Xeon).", "Together these used 19 vCPU-minutes."]}}